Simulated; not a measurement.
{"title": "Diffusion of Sc through Pd₂Si, by Pd vacancies", "series": ["Guests in Pd₂Si, on the Pd site", "Sc in silicides, on a metal's site"], "method": "Plane-wave PAW DFT in our DFT code, in a neutral periodic cell of the ideal crystal, of fixed size, at 0 K, with no zero-point energy or spin–orbit coupling. The learned potential PET-OMat-S 1.0 proposed starting structures, and gives none of the values. r²SCAN relaxed them with quicker settings: a 2×2×2 k-mesh, a smearing of 0.2 eV, coarser grids, larger cores for a host's late metals, and plane waves that fade out around 390 eV. r²SCAN's energies are single points at those structures, on a 6×6×5 mesh (interpolated from a coarser one) with that cutoff at 390 eV and a search for lower electronic and magnetic states, and are extrapolated from a smearing of 0.1 eV to none. PBEsol, RPBE and optB86b-vdW gave single points on the coarse mesh, with spin only where r²SCAN has moments and with those structures stretched to each one's own lattice, and take r²SCAN's correction for the mesh.", "search": "The potential found 19 forms and tried 88 paths between them. r²SCAN then made 16 relaxations, screened the saddles that could matter by single points, and made 12 climbing-image elastic bands, from bent starts. No saddle's vibrations were calculated. The search allows one vacancy, within 5.1 Å of the guest, and at most one host atom on a wrong site, so it leaves out clusters of vacancies. This is diffusion through the perfect lattice, while in a real film grain boundaries are often much faster.", "definitions": "The migration barrier is the highest saddle of the lowest path found on which the guest can travel without end, over the defect's lowest form. The pair has to travel as a whole, so the vacancy must also get round the guest, or leave it and come back. A binding energy is positive where the two attract. The activation energies are the highest saddle over the lone guest on its site, with and without the cost of making the vacancy, and hold at low temperature while few guests are paired. But where a vacancy costs less than the binding energy, most guests on these sites are paired in equilibrium, so the one with equilibrium vacancies counts from the pair, and equals the migration barrier. Clusters aren't allowed for. A guest that prefers another sort of site has to pay that difference too. A removed host atom goes to a reservoir at either of two limits. Each is where the host meets that pure element (face-centred cubic Pd; diamond-cubic Si) or, if that comes first, where the other element's vacancies cost nothing. Each method has its own limits, which are named as in r²SCAN. These are outer bounds, which ignore antisites, the host's other compounds and any that the guest would form. A relaxation volume is by how much the defect would swell the crystal at a fixed shape (which the bulk modulus also assumes), and directions are on the conventional cell's three axes.", "known_errors": "Against measurements, the main method's activation energies with equilibrium vacancies, taken at a pure element's chemical potential or midway between the two and not at these records' narrower limits, were 51% off on average (2.25 eV, and at worst 101% too high, for Mo in MoSi₂) for 10 cases in TiC, ZrC, NbC, NiAl, MoSi₂, TiSi₂, CoSi₂ and TiN, and 9 were too high. That misses our mark for the values. The other functionals erred alike. The cell's size and the search's limits explain a part. The rest, which wasn't tested, is probably that real samples are off stoichiometry, and diffuse by clusters of defects or along boundaries. So diffusion in a real film may be many decades faster. The barrier wasn't checked apart from the other terms. In tests, a final mesh 1.6 times as dense moved 9 barriers by 0.01 eV on average (0.4% of their size, and 0.03 eV at most), and 21 vacancies' formation energies by 0.03 eV on average (1.4% of their size, and 0.13 eV at most). Cells of twice the size moved 14 barriers by 0.09 eV on average (3.0% of their size, and 0.39 eV at most), and 12 vacancies' formation energies by 0.07 eV on average (2.3% of their size, and 0.29 eV at most). VASP in our DFT code's place moved 7 barriers by 0.01 eV on average (0.3% of their size, and 0.02 eV at most), and 4 vacancies' formation energies by 0.01 eV on average (0.3% of their size, and 0.02 eV at most). The search can miss a lower path or form. Of 53 routes that a test searched again, twice as hard and with other potentials, 4 ended with a saddle or a resting form over 0.1 eV lower, and 2 with one that much higher, by up to 23% of the barrier. Binding energies are less sure in proportion. The denser mesh moved 7 of them by 0.03 eV on average (9% of their size, and 0.06 eV at most), and the larger cells moved 10 by 0.04 eV (10%, and 0.14 eV at most).", "host": {"name": "Pd₂Si", "structure": "Fe₂P type", "space_group": "P-62m (189)", "r²SCAN lattice constants, Å": [6.468, 6.468, 3.505], "r²SCAN bulk modulus, GPa": 194, "supercell": "108 sites, at least 11.2 Å from their images", "formation energy, eV per atom": {"r²SCAN": -0.69, "PBEsol": -0.76, "RPBE": -0.66, "optB86b-vdW": -0.67}, "r²SCAN mean Bader charges, e": {"Pd": -0.39, "Si": 0.78}, "r²SCAN chemical potentials, in eV from the pure elements'": {"Pd-rich": {"Pd": 0.0, "Si": -2.08}, "Si-rich": {"Pd": -1.04, "Si": 0.0}}}, "values": {"migration barrier, eV": {"r²SCAN": 1.18, "PBEsol": 1.39, "RPBE": 1.06, "optB86b-vdW": 1.29}, "vacancy's formation energy, eV": {"against pure Pd": {"r²SCAN": 1.58, "PBEsol": 1.71, "RPBE": 1.44, "optB86b-vdW": 1.64}, "Pd-rich": {"r²SCAN": 1.58, "PBEsol": 1.71, "RPBE": 1.44, "optB86b-vdW": 1.64}, "Si-rich": {"r²SCAN": 0.54, "PBEsol": 0.57, "RPBE": 0.45}}, "activation energy with equilibrium vacancies, eV": {"Pd-rich": {"r²SCAN": 2.67, "PBEsol": 2.97, "RPBE": 2.43, "optB86b-vdW": 2.77}, "Si-rich": {"r²SCAN": 1.63, "PBEsol": 1.82, "RPBE": 1.44, "optB86b-vdW": 1.76}}, "binding energy of the lowest pair, eV": {"r²SCAN": 0.08, "PBEsol": 0.14, "RPBE": 0.07, "optB86b-vdW": 0.16}, "activation energy at a fixed concentration of vacancies, eV": {"r²SCAN": 1.1, "PBEsol": 1.26, "RPBE": 0.99, "optB86b-vdW": 1.13}, "the path's highest hop that moves the guest": {"in which": "the guest moves 3.42 Å", "its top over the lowest pair, eV": {"r²SCAN": 0.93, "PBEsol": 1.19, "RPBE": 0.89, "optB86b-vdW": 1.16}}, "directions": "That barrier is for travel within the (0 0 1) plane or any equivalent. A vacancy that goes further than 5.1 Å from the guest wasn't tried, and might open more directions at that barrier.", "migration barrier in all three dimensions (an upper bound), eV": {"r²SCAN": 1.95, "PBEsol": 2.1, "RPBE": 1.76, "optB86b-vdW": 1.93}}, "rates": {"about": "Each is log₁₀ of a rate in s⁻¹, as ν exp(−E/kT) with that functional's energy. ν is 2.4 THz, the frequency in a sine-shaped well of the limiting hop's r²SCAN height, length and mass. That leaves out the entropy and the number of equivalent hops, which can add two or more decades, and an error of 0.1 eV is 0.75 decades at 400 °C.", "one pair's passages over the highest saddle": {"100 °C": {"r²SCAN": -3.5, "PBEsol": -6.4, "RPBE": -1.9, "optB86b-vdW": -5.1}, "400 °C": {"r²SCAN": 3.6, "PBEsol": 2.0, "RPBE": 4.5, "optB86b-vdW": 2.7}, "800 °C": {"r²SCAN": 6.8, "PBEsol": 5.8, "RPBE": 7.4, "optB86b-vdW": 6.3}}}, "the lowest form, in r²SCAN": {"form": "The guest is on a site of Pd, 0.12 Å from its centre. Empty site: Pd (4.7 Å from the guest).", "guest's nearest atoms' distances, Å": {"Pd": [2.79, 2.8, 2.89, 2.9, 2.92, 2.92, 3.11, 3.17, 3.27, 3.31, 3.43, 3.49], "Si": [2.84, 2.84, 2.85, 2.85, 2.9]}, "guest's Bader charge, e": 1.66, "guest's Bader volume, Å³": 10.2, "guest's moment, μB": 0.0, "relaxation volume, Å³": -0.8, "atoms around the guest (x y z from it, Å)": "Pd 2.08 0.00 1.86; Pd 2.07 0.00 -1.88; Si 0.59 -1.94 1.99; Si 0.59 1.95 1.99; Si 0.58 -1.95 -1.99; Si 0.59 1.95 -1.99; Pd -1.84 1.46 -1.69; Si -2.90 0.01 0.05; Pd -1.85 -1.45 -1.69; Pd -1.88 -1.46 1.69; Pd -1.88 1.47 1.69; Pd 2.30 2.09 -0.01; Pd 2.36 -2.11 -0.01; Pd -0.51 -3.23 -0.02; Pd -0.55 3.27 -0.01; Pd -0.19 0.00 3.43; Pd -0.16 0.00 -3.49"}, "the highest saddle, in r²SCAN": {"on a hop in which": "an atom of Pd moves 2.86 Å", "that atom's nearest atoms' distances, Å": {"Si": [2.4, 2.41], "Sc": [2.55], "Pd": [2.73, 2.73, 3.1, 3.11, 3.12]}, "guest's nearest atoms' distances, Å": {"Pd": [2.55, 2.77, 2.77, 2.82, 2.82, 2.95, 2.95, 3.06, 3.1], "Si": [2.75, 2.75, 2.82, 3.22, 3.22]}, "guest's Bader charge, e": 1.66, "guest's Bader volume, Å³": 9.8, "guest's moment, μB": 0.0, "relaxation volume, Å³": 8.3, "atoms around the guest (x y z from it, Å)": "Pd 0.77 2.43 0.00; Si 0.61 -1.79 2.00; Si 0.61 -1.79 -2.00; Pd 2.08 0.26 1.81; Pd 2.08 0.26 -1.82; Si -2.81 0.25 0.00; Pd -1.86 -1.27 1.71; Pd -1.86 -1.27 -1.71; Pd -1.75 1.70 1.66; Pd -1.75 1.70 -1.67; Pd 2.38 -1.92 0.00; Pd -0.56 -3.05 0.00; Si 0.57 2.09 2.37; Si 0.57 2.09 -2.37; Pd -0.16 0.09 3.48; Pd -0.16 0.09 -3.48"}, "path": {"about": "Energies here are r²SCAN's with the quicker settings, over form A, which is the lowest with the final ones. These hops can be repeated without end, and each round advances the guest by 3.23 Å along [0 1 0] on average.", "forms": {"A": {"energy, eV": 0.0, "form": "The guest is on a site of Pd, 0.12 Å from its centre. Empty site: Pd (4.7 Å from the guest)."}, "B": {"energy, eV": 0.06, "form": "The guest is on a site of Pd, 0.28 Å from its centre. Empty site: Pd (2.6 Å from the guest)."}, "C": {"energy, eV": 0.11, "form": "The guest is on a site of Pd, 0.18 Å from its centre. Empty site: Pd (4.8 Å from the guest)."}, "D": {"energy, eV": 0.1, "form": "The guest is on a site of Pd, 0.17 Å from its centre. Empty site: Pd (4.6 Å from the guest)."}, "E": {"energy, eV": 0.18, "form": "The guest is on a site of Pd, 0.16 Å from its centre. Empty site: Pd (3.3 Å from the guest)."}, "F": {"energy, eV": 0.2, "form": "The guest is on a site of Pd, 0.21 Å from its centre. Empty site: Pd (3.6 Å from the guest)."}}, "hops": [{"from": "B", "to": "C", "in which": "an atom of Pd moves 2.64 Å", "top, eV": 1.19}, {"from": "C", "to": "D", "in which": "an atom of Pd moves 2.67 Å", "top, eV": 1.08}, {"from": "D", "to": "E", "in which": "an atom of Pd moves 2.71 Å", "top, eV": 0.94}, {"from": "E", "to": "F", "in which": "an atom of Pd moves 2.86 Å", "top, eV": 1.2}, {"from": "F", "to": "E", "in which": "the guest moves 3.42 Å", "top, eV": 0.97}, {"from": "E", "to": "D", "in which": "an atom of Pd moves 2.71 Å", "top, eV": 0.94}, {"from": "D", "to": "C", "in which": "an atom of Pd moves 2.67 Å", "top, eV": 1.08}, {"from": "C", "to": "B", "in which": "an atom of Pd moves 2.64 Å", "top, eV": 1.19}]}, "run_times": ["r²SCAN relaxation of the perfect supercell, in our DFT code (108 atoms): 83 s on 16 vCPUs (AMD EPYC).", "r²SCAN single points at the full cutoff, on the fine mesh with a search for lower electronic states, and on the coarse mesh, in our DFT code, 10 runs (107 to 108 atoms): 28 to 41 s each on one H100.", "single points in PBEsol, RPBE, optB86b-vdW, in our DFT code, 4 runs (107 to 108 atoms): 11 to 38 s each on one H100.", "relaxations of a reference crystal or molecule in each functional, in our DFT code, 8 runs (1 to 9 atoms): 5 to 43 s each on 8 vCPUs (AMD EPYC, Intel Xeon).", "a search for forms and paths with the learned potential PET-OMat-S 1.0, which only proposes structures (107 atoms): 1,106 s on 8 vCPUs (AMD EPYC).", "a stretch of the search for the lowest path, which is many r²SCAN relaxations and elastic bands, in our DFT code (107 atoms): 287 s on one H100.", "a search for single sites' forms with the learned potential PET-OMat-S 1.0, which only proposes structures, 2 runs (107 to 108 atoms): 91 to 696 s each on 4 vCPUs (Intel Xeon).", "r²SCAN relaxations of one site, in our DFT code, 2 runs (107 to 108 atoms): 296 to 579 s each on 8 vCPUs (AMD EPYC 9755, Intel Xeon)."]}